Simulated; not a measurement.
{"formula": "CsAu2F7", "space_group": "C2/c", "property": "point defect", "of": {"defect": "Sm on Au's site"}, "method": {"name": "r²SCAN supercell at one k-point, searched from several starting structures in PBEsol, corrected for its size, and set against HSE06's band edges, with the 4f electrons of Sm held in the core, as many as Sm³⁺ has", "program": "VASP 6.6.1, with our DFT code for the band edges and the permittivity, and pydefect 0.10.1 for the correction", "known_error": "This sort of defect wasn't checked systematically, but donors' levels deeper than 0.1 eV were 0.4 eV from measured ones on average, and anion vacancies' 0.6 eV; any level at which the 4f shell of Sm gains or loses an electron is missing, and so is any charge that needs one; formation energies were 0.5 eV off for Schottky and Frenkel pairs, nearly all in halides, and a like calculation of neutral oxygen vacancies was 0.8 eV off."}, "notes": ["Charges from +2 to −2 were calculated, in a supercell of 80 atoms whose images lie 11.5 Å apart. There, at one mean-value k-point, away from Γ, VASP relaxed 13 defect structures with PBEsol, and then, with r²SCAN, the best at each charge that the defect held. A relaxation stops, often at its first step in the second functional, once it is predicted to gain under 4 meV more in the first or 8 meV in the second, and that gain is counted. One that runs out of steps may have up to 50 meV left. The size correction (after Kumagai and Oba) uses a static permittivity of 4.0 to 5.3 by axis.", "The band edges are HSE06's, by our DFT code, 4.0 eV apart. Aligned by the mean electrostatic potential, HSE06's valence-band top lies 1.06 eV below r²SCAN's, and its conduction-band bottom 0.64 eV above r²SCAN's, whose gap is 2.30 eV with the supercell's settings. These values leave out spin–orbit coupling, which narrows the ground state's gap by 0.13 eV. Unless it is said below, a deep level stays put while those edges move, so its depth changes by that edge's shift.", "An electron that might trap itself beside it wasn't sought. Only the nearest neighbours are listed, so longer bonds may be left out.", "The remaining notes are on the crystal's structure and ground state.", "In our tests on compounds of Rh, Ir, Pd, Pt or Au with oxygen or a halogen, the gap in r²SCAN was typically 30 to 50% narrower than HSE06's, which may itself be too wide.", "With spin–orbit coupling a gap in r²SCAN is usually too narrow, so it needn't be nearer the real one than the gap without."], "caution": "Some of these results are doubtful; see the notes after them.", "values": {"stable_charges": null, "transition_levels": null, "formation_energy_with_fermi_level_at_valence_band_top_eV": null, "formation_energy_with_fermi_level_in_mid_gap_eV": null}, "structure": {"cell": {"a": 11.452, "b": 10.803, "c": 7.464, "beta": 125.14}, "sites": [["Cs", "4e", 0, 0.193, 0.25], ["Au", "8f", 0.1868, 0.3999, 0.8533], ["F", "4e", 0, 0.6805, 0.25], ["F", "8f", 0.1322, 0.0333, 0.0486], ["F", "8f", 0.1421, 0.453, 0.4478], ["F", "8f", 0.2328, 0.2509, 0.7628]], "relaxed_in": "r²SCAN", "starting_structure": "a calculated one from the Materials Project"}, "ground_state": {"method": "r²SCAN", "program": "our DFT code", "energy_above_hull_meV_per_atom": 0, "magnetic_order": "none"}, "notes_on_the_results": {"notes": ["The defect's levels aren't settled, since at a charge of +2, −1 and −2 a run didn't finish or didn't settle.", "The study goes on without counting those runs of the defect, so none of the numbers below is settled. That leaves no calculated state at a charge of +2, −1 and −2, though one there may be stable. It may lie far lower, so any formation energy below may be far too high, and any charge beyond those that were calculated is a guess. As the Fermi level rises through the gap, the defect's charge goes from +1 to 0. (+1/0) lies 1.20 eV above the valence-band top and 2.80 eV below the conduction-band bottom: its hole traps itself on and around one Au (one with 4 F neighbours). That comes from the closed shell's own orbital, counted from the band edge, which avoids the self-interaction that spreads such a carrier. This level moves with that edge, so HSE06's shift is no part of its depth. This study doesn't try the perfect crystal, which may trap a hole as deeply by itself.", "At a charge of 0, it has 7 F at 2.12 to 2.54 Å, where Au had 4 F at 1.90 to 2.01 Å, and lies 0.4 Å off the site, and one F atom has moved 1.1 Å towards the defect's site. At a charge of +1 the defect has the trapped hole. 52% of its orbital is on one Au, with 28% on one F nearby. The Au's 4 bonds to F, of 1.91 to 2.02 Å, hardly change. Of the atoms that hold it, one Au and one F close from 2.70 to 2.19 Å.", "Formation energy, not settled: 2.07 eV with the Fermi level in mid-gap (0.87 eV at the valence-band top and 2.07 eV at the conduction-band bottom), under the conditions of growth that favour the defect most, with chemical potentials, counted from the elements at 0 K, of −14.90 eV for Sm and −1.38 eV for Au, in equilibrium with solid CsAuF₄ from the Materials Project and solid Sm₂Au₅F₂₁ from the Materials Project. The competing phases have Sm only as trivalent, so a real phase with another valence could raise the defect's least cost.", "At a charge of +1 the defect can capture an electron from the conduction-band bottom, which frees 2.80 eV. Its luminescence isn't settled, since its levels aren't, so these numbers are only for information. The atoms then move, by 10.0 amu^½ Å in mass-weighted distance, and give 1.00 eV to phonons, so the emission peaks at 1.81 eV. Of that relaxation, 0.25 eV is the correction for the cell's size, mostly for the ions' polarisation beyond it. The motion and its forces are only those within the cell. By the forces that set off that motion, the phonons' mean energy is 39 meV, and so the Huang–Rhys factor is 25. That makes the band 0.47 eV wide at half its height in the cold, and 0.58 eV at 300 K. The two states' parabolas cross 0.82 eV up, which is the classical barrier to capture without light. Any error in HSE06's gap passes into these energies.", "At a charge of +2, −1 and −2 at least one starting structure didn't settle, or rearranged the whole cell, and is left out. The 4f electrons of Sm are held in the core, so any band edge, level or trapping that they would bring is left out."]}, "run_times": {"this_property": ["Our DFT code, r²SCAN single point (20 atoms, 3×3×3 k-mesh): 12 s on 4 vCPUs (Intel Xeon).", "Our DFT code, HSE06 single point with band energies (20 atoms, 3×3×3 k-mesh, bands at 6 k-points): 2.6 min on 16 vCPUs (AMD EPYC).", "Our DFT code, r²SCAN single point with band energies (20 atoms, 48 k-points, bands at 4 k-points): 27 s on 4 vCPUs (Intel Xeon).", "Our DFT code, r²SCAN DFPT Γ-point phonons, permittivity and Born charges with their ground state (20 atoms, 45 k-points, further k-points of its own for the field's response): 76 s on 16 vCPUs (AMD EPYC).", "pydefect, finite-size charge corrections, 12 runs: 2 to 7 s each on 4 vCPUs, summing to 31 s.", "Its runs, timed or not, include those on the perfect crystal, and any on an element, but not those behind its hull of competing phases."]}}